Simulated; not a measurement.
{"formula": "CaO", "space_group": "Fm-3m", "property": "the optical frequencies, with the atoms that move in each", "method": {"name": "lattice dynamics at Γ, starting from the crystal as relaxed in MS2", "program": "VASP 6.6.1", "run_in": "MS2", "as_run": ["VASP calculated the vibrations at Γ from displacements in MS2, for the relaxed crystal."], "in_general": "The harmonic frequencies at the zone centre of the primitive cell are calculated in the ground state's own method and magnetic order, for a metal or an insulator. They leave out the longitudinal shift, anharmonicity and the rest of the zone, so they can't show that a crystal is stable. Against 15 or more crystals' measurements, r²SCAN's and HSE06's highest frequency was typically 2 or 3% off, more if soft. Our DFT code gives the force constants, or VASP the forces on displaced atoms, from which our own scripts take them. The scripts impose the crystal's symmetry and the acoustic sum rule, and find the modes."}, "notes": ["VASP calculated the vibrations at Γ from displacements in MS2, for the relaxed crystal."], "values": {"lowest_optical_vibration_at_Γ_in_cm⁻¹": 277, "highest_vibration_at_Γ_without_the_longitudinal_shift_in_cm⁻¹": 277}, "structure": {"cell": {"a": 4.796}, "sites": [["Ca", "4a", 0, 0, 0], ["O", "4b", 0.5, 0.5, 0.5]], "relaxed_in": "MS2", "starting_structure": "a measured one from the Crystallography Open Database"}, "notes_on_the_results": {"notes": ["Optical vibrations at Γ in cm⁻¹: 277 (×3). Its kinetic energy is 71% O and 29% Ca. In a polar crystal these are the transverse frequencies.", "Each element's frequency in cm⁻¹, if one of its atoms moved in every primitive cell, all in step, with the other atoms held, as a root mean square over sites and directions: Ca 148 and O 234. That leaves out the forces between an atom and its own copies, the nearest 3.4 Å away, so an atom that moved alone could be far faster. The root mean square of all the frequencies at Γ, with the three acoustic ones as zero, is 196 cm⁻¹."]}, "run_times": {"this_calculation": ["VASP, MS2 forces in one displaced cell for Γ phonons, 2 runs (2 atoms, 7×7×7 k-mesh): 38 to 39 s each on 16 vCPUs (AMD EPYC)."]}}